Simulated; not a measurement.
{"formula": "Ba3VO6", "space_group": "Cmc2_1", "property": "Bader charges", "method": {"name": "r²SCAN, with Bader's analysis of the density", "program": "our DFT code", "known_error": "In our tests on over 100 crystals, our DFT code's and VASP's mean charges of an element differed by 0.01 e in the median, and by about 0.3 e at most, in perchlorates, where our DFT code's match a calculation with all the electrons."}, "notes": ["Sites are numbered by element in the order of the structure's list, and are given only where an element's atoms differ by 0.05 e or more.", "A Bader charge is not an oxidation state: in a salt it's usually smaller, and in an alloy it also counts how the atoms share the space.", "Our own script averages the atoms' charges, and gives any maximum of the density on a bond between two like atoms of a non-metal or metalloid to those atoms.", "The remaining notes are on the crystal's structure and ground state.", "Where the moments lie on non-metals, the gap in r²SCAN can be far narrower than a hybrid functional's.", "r²SCAN can choose the wrong magnetic order, or give one to a crystal that really has none."], "caution": "The crystal's structure or ground state is in some doubt; see the notes after the results.", "structure": {"cell": {"a": 10.477, "b": 13.16, "c": 5.738}, "sites": [["Ba", "4a", 0, 0.107, 0], ["Ba", "8b", 0.1944, 0.3898, 0.0291], ["V", "4a", 0, 0.3044, 0.5707], ["O", "4a", 0, 0.295, 0.2711], ["O", "4a", 0, 0.4274, 0.6685], ["O", "8b", 0.1314, 0.2468, 0.6913], ["O", "8b", 0.1617, 0.0075, 0.267]], "relaxed_in": "r²SCAN", "starting_structure": "a calculated one from the Alexandria database"}, "values": {"mean_charges_e": {"Ba": 1.6, "V": 2.21, "O": -1.17}, "charges_of_unlike_sites_e": {"O1": -1.21, "O2": -1.16, "O3": -1.18, "O4": -1.14}, "mean_basin_volumes_Å3": {"Ba": 26.0, "V": 7.8, "O": 18.7}}, "ground_state": {"method": "r²SCAN", "program": "our DFT code", "energy_above_hull_meV_per_atom": 99, "magnetic_order": "ferromagnetic", "kind_of_order_is_decided_in_this_method": false}, "notes_on_the_results": {"notes": ["The remaining notes are on the crystal's structure and ground state.", "The magnetic order is undecided, since the lowest states are too close to rank with confidence.", "A distortion to a lower symmetry strains the crystal by up to 0.4% and shifts atoms by up to 0.10 Å, which is averaged out in the structure that is given."]}, "run_times": {"this_property": ["Our DFT code, r²SCAN single point with Bader charges (40 atoms, 64 k-points, spin-polarised): 3.4 min on 16 vCPUs (AMD EPYC)."]}}